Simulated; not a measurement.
{"formula": "Bi3CuO6", "space_group": "P2/m", "property": "relaxed structure and formation energy", "method": {"name": "r²SCAN", "program": "dft", "known_error": "On oxides and halides in our tests, it missed measured formation enthalpies by 0.07 eV per atom and volumes by 1% on average. Its competing phases and elements may have used any of our builds. Put on one zero, their energies agreed within 0.13 meV per atom in nine of ten, but about one magnetic run in fifty ended in another state."}, "notes": ["A learned potential took the relaxation's first steps, and DFT finished it. No distortion of lower symmetry was looked for, except any that an order of spins or orbitals brings, so the crystal may be unstable against one.", "The values with spin–orbit coupling rest on a further run, with no atom moved. All the others leave it out. In our tests on four compounds of Pb, formation energies lay 0.12 eV per atom below measured enthalpies on average without the coupling, and 0.03 below with it.", "The hull is built from a list of measured and predicted phases of these elements, in the same method. Most of those were relaxed by a learned potential and then loosely by DFT, which in a few left the potential's cell as it was.", "In our tests the cohesive energies of 22 transition metals missed by 0.4 eV per atom on average, and a compound carries its elements' errors in proportion.", "Without spin–orbit coupling, which lowers free atoms of Tl, Pb, Bi and Po, the cohesive energy is too high.", "A label such as Bi1 counts that element's sites, in the structure's order.", "The formation energy is relative to rhombohedral Bi, fcc Cu and O₂ molecules.", "Our list of phases has no other structure of this formula, so none was compared.", "r²SCAN binds monovalent Cu in oxides too weakly against divalent Cu and the metal, by about 0.1 eV for each Cu atom in our test against measurement. So it makes Cu₂O unstable against CuO and Cu, though the real one is stable.", "r²SCAN puts Cu's and Ag's filled d levels too high, so such a compound's gap is typically 0.8 to 1.5 eV too narrow, and can close."], "values": {"formation_energy_eV_per_atom": -1.089, "energy_above_hull_meV_per_atom": 56, "cohesive_energy_eV_per_atom": 3.87, "band_gap_eV": 0.73, "gap_is_direct": false, "least_direct_gap_eV": 0.8, "density_g_per_cm3": 8.94, "volume_Å3_per_atom": 14.6, "magnetic_order": "none", "formation_energy_with_spin_orbit_eV_per_atom": -0.948, "band_gap_with_spin_orbit_eV": 0.71, "least_direct_gap_with_spin_orbit_eV": 0.78, "dimensions_of_bonding": 3, "is_polar": false, "nearest_neighbours_Å": {"Cu–O": 1.84, "Bi–O": 2.23}, "neighbours": {"Bi1": "8 O (4 at 2.47 and 4 at 2.49 Å) [BiO₈ cube]", "Bi2": "6 O (2 at 2.23, 2 at 2.30 and 2 at 2.72 Å) [2 more O at 3.11 Å]", "Cu": "4 O at 1.84 Å [CuO₄ square]", "O1": "4 Bi (2 at 2.23 and 2 at 2.47 Å)", "O2": "1 Cu at 1.84 Å and 3 Bi (1 at 2.30, 1 at 2.49 and 1 at 2.72 Å)"}, "shortest_distances_of_other_pairs_Å": {"Bi–Cu": 3.36, "Bi–Bi": 3.43, "Cu–Cu": 3.98}, "lowest_mixture_of_other_formulas": [{"formula": "Bi4O7", "space_group": "P-1", "share_of_atoms": 0.44, "formation_energy_eV_per_atom": -1.197, "structure_is_from": "the Materials Project"}, {"formula": "Bi2CuO4", "space_group": "P4/ncc", "share_of_atoms": 0.42, "formation_energy_eV_per_atom": -1.162, "structure_is_from": "the Materials Project"}, {"formula": "BiCu2O4", "space_group": "I4_1/a", "share_of_atoms": 0.14, "formation_energy_eV_per_atom": -0.937, "structure_is_from": "our own calculations"}], "energy_above_that_mixture_meV_per_atom": 56}, "structure": {"cell": {"a": 3.979, "b": 5.561, "c": 6.758, "beta": 102.42}, "sites": [["Bi", "1a", 0, 0, 0], ["Bi", "2n", 0.3716, 0.5, 0.7267], ["Cu", "1c", 0, 0, 0.5], ["O", "2j", 0.5, 0.2643, 0], ["O", "4o", 0.0799, 0.233, 0.3221]], "relaxed_in": "r²SCAN", "before_relaxation": {"source": "a calculated one, made by putting other elements into a structure from the Materials Project or the Crystallography Open Database and relaxing it with the learned potential PET-OMat", "space_group": "P-1", "cell": {"a": 4.033, "b": 5.598, "c": 6.831, "alpha": 90.49, "beta": 102.36, "gamma": 90.13}, "sites": [["Bi", "1a", 0, 0, 0], ["Bi", "2i", 0.3719, 0.4982, 0.727], ["Cu", "1b", 0, 0, 0.5], ["O", "2i", 0.0818, 0.2362, 0.3231], ["O", "2i", 0.0833, 0.7661, 0.3192], ["O", "2i", 0.4991, 0.7389, 0]]}}, "notes_on_the_results": {"notes": ["The crystal's relaxation began in space group P-1 with 10 atoms in the primitive cell, and ended within 0.03 Å of the higher symmetry of space group P2/m.", "Through its 8 O, Bi1 shares edges with 10 Bi and 2 Cu. Through its 6 O, Bi2 shares edges with 7 Bi, and corners with 4 Cu. Through its 4 O, Cu shares edges with 2 Bi, and corners with 8 Bi.", "No lower state came from starting with parallel or opposed spins.", "The band gap is indirect, from a point near k = (0.5, 0.2, 0) to the zone-boundary point k = (0.5, 0.5, 0). The least direct gap lies at a point near k = (0.49, 0.37, 0). Here k is in the reciprocal axes of the conventional cell.", "Spin–orbit coupling changes the gap by at most a third, and on average narrows the direct gaps by under a third of the least one, so the bands are taken not to be inverted by it."]}, "run_times": {"relaxation_and_ground_state": ["The learned potential PET-MAD, first guess at the structure, which DFT may not use (10 atoms): 8 s on 4 vCPUs (AMD EPYC).", "r²SCAN single point, 3 runs (10 atoms): from 7 s (128 k-points, light settings) to 8 s (90 k-points) on 4 vCPUs (AMD EPYC), summing to 23 s.", "r²SCAN single point, 2 runs: 9 s (20 atoms, 64 k-points, spin-polarised, light settings) and 16 s (10 atoms, 320 k-points) on 16 vCPUs (AMD EPYC).", "r²SCAN relaxation, 2 runs (10 atoms): 9 s (300 k-points, 2 steps) and 10 s (126 k-points, 8 steps) on 16 vCPUs.", "r²SCAN single point with band energies, 2 runs (10 atoms, 144 k-points): 7 s (bands at 95 k-points) and 10 s (bands at 432 k-points) on 16 vCPUs.", "r²SCAN single point with band energies (10 atoms, 144 k-points, bands at 15 k-points): 8 s on 4 vCPUs (AMD EPYC).", "r²SCAN+SOC single point with band energies, 2 runs (10 atoms, 90 k-points): 10 s (bands at 14 k-points) and 18 s (with a search for the band edges over many further k-points) on 16 vCPUs (AMD EPYC).", "Together these used 26 vCPU-minutes."]}}